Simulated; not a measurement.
{"title": "Ga(CH₃)₃(g) → Ga(CH₃)₂* + CH₃*, at an adatom and the nearest rest atom (bare Ge and bare Ge) on Ge(111)-2×2 with adatoms", "sort": "dissociative adsorption", "process": "epitaxy on Ge from the vapour, or its doping, pretreatment or contamination", "equation": "Ga(CH₃)₃(g) → Ga(CH₃)₂* + CH₃*", "surface": "Ge(111)-2×2 with adatoms: one adatom over a second-layer atom (the T4 site) and one rest atom in each 2×2 unit, as a model of the clean face's larger reconstruction. It is clean. The site is an adatom and the nearest rest atom (Ge and Ge), which are bare. In the equation, * marks a group on the surface.", "molecules": ["trimethylgallium"], "series": [{"series": "dissociative adsorption, as the reaction changes (crystal: Ge; face: (111)-2×2 with adatoms; cover of the other sites: none; at an adatom and the nearest rest atom (bare Ge and bare Ge))", "what_changes": "the reaction", "here": "Ga(CH₃)₃(g) → Ga(CH₃)₂* + CH₃*"}, {"series": "dissociative adsorption, as the crystal changes (reaction: Ga(CH₃)₃(g) → Ga(CH₃)₂* + CH₃*; face: (111)-2×2 with adatoms; cover of the other sites: none; site: an adatom and the nearest rest atom)", "what_changes": "the crystal", "here": "Ge, at an adatom and the nearest rest atom (bare Ge and bare Ge)"}], "method": {"slab": "The slab has 8 atomic layers, and was built at the bulk's r²SCAN+rVV10 lattice constants. Its lowest two layers are held, as is the underside's ending of H. The top's reconstruction and cover were chosen, and weren't tested against others. For this record DFT relaxed all but the 36 held atoms of the slab's 111 (Ge₉₉H₁₂), in a periodic cell of 13.86 by 13.86 Å at 60° (1.66 nm²) that is 30 Å high.", "dft": "Plane-wave PAW DFT in our DFT code, with a cutoff of 510 eV (around which the plane waves fade out), a 2×2 mesh of k-points shifted from Γ by 0.5 and 0.5 of a step, Gaussian smearing of 0.02 eV and a dipole correction. Each gas is one molecule in a box, at the same cutoff. Structures were converged on r²SCAN+rVV10's own forces, to 0.03 eV/Å unless a doubt says otherwise, by our optimiser, in which a learned potential only chooses the next point. Each energy is then a single point with a search for lower electronic states, magnetic ones included. The values in HSE06-D3(BJ), rev-vdW-DF2 and RPBE are such single points on r²SCAN+rVV10's structures, and not those methods' own minima or saddles. RPBE has no dispersion term, so can put a state that dispersion binds, as it does a large adsorbed molecule, far too high.", "search": "Paths were searched with the potential PET-MAD (PET-MAD-S 1.6, learned from r²SCAN without spin), with D3(BJ) added. From 4 choices of reacting atoms it relaxed 100 poses with the bonds half made, tried to climb from 11 of them to saddles, and drove the bonds from 10 other starts, and found 9 paths, repeats included. The choices were of these sorts: Ga(CH₃)₂ goes to the Ge adatom and CH₃ to the Ge rest atom; Ga(CH₃)₂ goes to the Ge rest atom and CH₃ to the Ge adatom. 2 of the lowest paths were then tried in DFT. The record gives one that runs downhill from the gas if there is one, and otherwise the lowest, preferring those without side reactions. Each saddle has a negative curvature in DFT, and was followed down on both sides. A lower path, or another reaction altogether, may exist. Any barrier between the gas and the path's start wasn't searched for in DFT. For the product, DFT also began from a like step's form, with this step's elements put in and relaxed on a learned potential.", "zero_point_terms": "They are harmonic, from the vibrations of 18 atoms at and around the reacting bonds, with all the others held. Each is for r²SCAN+rVV10's own states, and needn't suit a method whose value is between others. None is given for a value whose free molecule isn't wholly among those atoms.", "warnings": "The optimiser's points go through the program's interface for dynamics, which can warn of a trajectory's energy whenever the search jumps to an unrelated structure. A real change of electronic state at a given structure shows against its single point, and is then listed as a doubt."}, "known_errors": ["This sort of step missed our check against measurements. Against 3 measured activation energies of hydrides' and HCl's sticking on Si(001) and Ge(001), with zero-point terms added and the lowest of our mechanisms for each, r²SCAN+rVV10 was off by 0.33 eV on average (98% of their mean size), and too low in each. On the same structures the error was 0.26 eV (77%) in HSE06-D3(BJ), 0.21 eV (62%) in rev-vdW-DF2, 0.19 eV (57%) in RPBE. An apparent activation energy of sticking is only a rough measure of the saddle's energy from the gas.", "In 94 random steps of this kind, a second search with two to four times the tries found a path more than 0.1 eV lower, or one with no barrier, in 6, where barriers averaged 1.0 eV. Six slower ones hadn't ended, and neither search can find a mechanism that wasn't among its routes.", "On our structures, mostly of non-metals, VASP's single points repeated 133 of r²SCAN+rVV10's barriers to 0.008 eV on average (1% of their mean size), and 159 reaction energies to 0.012 eV (1%). A finer k-mesh moved such values by under 0.01 eV on average (under 1%), and by 0.17 eV at most.", "Energies are electronic ones, extrapolated to no smearing, with no zero-point, thermal or entropy terms and no spin–orbit coupling. They hold for this slab and coverage, and the slab's size wasn't varied for this case."], "reacting_bonds": {"site_and_mechanism": "Ga(CH₃)₂ goes to the Ge rest atom and CH₃ to the Ge adatom", "bonds_to_form": ["Ga112–Ge3", "C113–Ge110"], "bonds_to_break": ["Ga112–C113"], "bonds_free_to_break_or_stay": ["Ge110–Ge4"]}, "outcome": "One saddle was found on the path.", "values": [{"quantity": "barrier", "definition": "The energy of the saddle less that of the path's start.", "eV": {"r²SCAN+rVV10": 0.34, "HSE06-D3(BJ)": 0.32, "rev-vdW-DF2": 0.39, "RPBE": 0.45}, "agreement": "The slab's 3 methods with dispersion span 0.07 eV, or 21% of r²SCAN+rVV10's value.", "zero_point_term_to_add_eV": {"r²SCAN+rVV10": -0.02}}, {"quantity": "saddle's energy from the gas", "definition": "The energy of the saddle less that of the reactants apart. It's negative where the saddle lies below the gas's level.", "eV": {"r²SCAN+rVV10": -0.51, "HSE06-D3(BJ)": -0.63, "rev-vdW-DF2": -0.29, "RPBE": 0.53}, "agreement": "The slab's 3 methods with dispersion agree on the sign, and span 0.34 eV, or 67% of r²SCAN+rVV10's value. RPBE, without dispersion, has the opposite sign to r²SCAN+rVV10."}, {"quantity": "reverse barrier", "definition": "The energy of the saddle less that of the path's end.", "eV": {"r²SCAN+rVV10": 0.95, "HSE06-D3(BJ)": 1.04, "rev-vdW-DF2": 0.8, "RPBE": 1.02}, "agreement": "The slab's 3 methods with dispersion span 0.24 eV, or 25% of r²SCAN+rVV10's value.", "zero_point_term_to_add_eV": {"r²SCAN+rVV10": -0.05}}, {"quantity": "largest rise", "definition": "Each method's own largest rise from one state to a later one, between the reactants and the products, among the states that it calculated. In r²SCAN+rVV10 it's from the path's start to the saddle.", "eV": {"r²SCAN+rVV10": 0.34, "HSE06-D3(BJ)": 0.32, "rev-vdW-DF2": 0.39, "RPBE": 0.53}, "agreement": "The slab's 3 methods with dispersion span 0.07 eV, or 21% of r²SCAN+rVV10's value.", "zero_point_term_to_add_eV": {"r²SCAN+rVV10": -0.02}}, {"quantity": "adsorption energy", "definition": "The energy of the path's start less that of the reactants apart. It's negative where the gas binds, before it reacts. Only places near the reacting sites were searched.", "eV": {"r²SCAN+rVV10": -0.85, "HSE06-D3(BJ)": -0.95, "rev-vdW-DF2": -0.68, "RPBE": 0.08}, "agreement": "The slab's 3 methods with dispersion agree on the sign, and span 0.27 eV, or 32% of r²SCAN+rVV10's value. RPBE, without dispersion, has the opposite sign to r²SCAN+rVV10."}, {"quantity": "reaction energy", "definition": "The energy of the path's end less that of the reactants apart. It's negative where the step releases energy. The product is the minimum in which this path ends, and may not be the lowest.", "eV": {"r²SCAN+rVV10": -1.46, "HSE06-D3(BJ)": -1.67, "rev-vdW-DF2": -1.1, "RPBE": -0.49}, "agreement": "The slab's 3 methods with dispersion agree on the sign, and span 0.57 eV, or 39% of r²SCAN+rVV10's value. RPBE, without dispersion, has the same sign as r²SCAN+rVV10."}, {"quantity": "reaction energy to the lowest product found", "definition": "The same equation's energy, to the lowest product found, which DFT relaxed from a form that this or a like step had reached. This case's series take this value. Its route or site, before it relaxed: Ga(CH₃)₂ goes to the Ge adatom and CH₃ to the Ge rest atom. In it Ge3 is bonded to C113, Ge15, Ge14 and Ge17; Ge4 is bonded to Ge13, Ge18, Ge16 and Ga112; Ge110 is bonded to Ge2, Ge6, Ga112 and Ge16; Ga112 is bonded to C121, C117, Ge4 and Ge110; C113 is bonded to H116, H115, H114 and Ge3.", "eV": {"r²SCAN+rVV10": -1.81, "HSE06-D3(BJ)": -1.99, "rev-vdW-DF2": -1.37, "RPBE": -0.59}, "agreement": "The slab's 3 methods with dispersion agree on the sign, and span 0.62 eV, or 34% of r²SCAN+rVV10's value. RPBE, without dispersion, has the same sign as r²SCAN+rVV10."}], "rate_constants": {"about": "log₁₀ of rates in s⁻¹ over one saddle at one site, by harmonic transition-state theory. Each takes its method's energies, and r²SCAN+rVV10's quantum vibrations of the atoms that the zero-point terms cover, with those under 50 cm⁻¹ raised to that. The spread is that of the methods with dispersion. It isn't the whole error, since tunnelling, other paths, anharmonic motion and the other atoms' entropy are left out. None is given where a barrier is too low for the theory, or from a molecule that the method binds by under 3kT. They haven't been checked against measurements, and aren't rates of growth or etching.", "tables": [{"of": "From the path's start over the saddle. The molecule can desorb instead, so this doesn't rank gases by how readily they react.", "rates": [{"celsius": 300, "log10_per_second": {"r²SCAN+rVV10": 9.7, "HSE06-D3(BJ)": 9.9, "rev-vdW-DF2": 9.3, "RPBE": null}, "spread_in_decades": 0.6}, {"celsius": 400, "log10_per_second": {"r²SCAN+rVV10": 10.2, "HSE06-D3(BJ)": 10.3, "rev-vdW-DF2": 9.8, "RPBE": null}, "spread_in_decades": 0.5}, {"celsius": 500, "log10_per_second": {"r²SCAN+rVV10": 10.5, "HSE06-D3(BJ)": 10.7, "rev-vdW-DF2": 10.2, "RPBE": null}, "spread_in_decades": 0.5}]}, {"of": "Backwards from the path's end over the saddle.", "rates": [{"celsius": 300, "log10_per_second": {"r²SCAN+rVV10": 5.1, "HSE06-D3(BJ)": 4.3, "rev-vdW-DF2": 6.4, "RPBE": 4.5}, "spread_in_decades": 2.1}, {"celsius": 400, "log10_per_second": {"r²SCAN+rVV10": 6.3, "HSE06-D3(BJ)": 5.6, "rev-vdW-DF2": 7.4, "RPBE": 5.8}, "spread_in_decades": 1.8}, {"celsius": 500, "log10_per_second": {"r²SCAN+rVV10": 7.2, "HSE06-D3(BJ)": 6.6, "rev-vdW-DF2": 8.2, "RPBE": 6.8}, "spread_in_decades": 1.6}]}]}, "notes": ["HSE06-D3(BJ)'s values are less sure, since the program warned of the saddle (dispersion reference change)."], "states": {"about": "All of these are r²SCAN+rVV10's, unless a key names another method. An atom's number is its place in the cell, and a bonded neighbour is any atom within about 1.3 times the sum of the covalent radii, which at a saddle can be a mere contact. Energies count from the surface before the step, with any arriving gas far away. An imaginary wavenumber is from DFT's curvature along a direction that the optimiser's model gave, so its size is a lower limit. Stiff vibrations are the harmonic ones above 1300 cm⁻¹, of the atoms around the reacting bonds alone. Bader's charges are left out where their basins were doubtful, and on a slab with covalent bonds between like atoms, where their signs can mislead. Löwdin's are on another scale, and are too positive by the electrons that their orbitals miss, as their mean shows. A slab's gap and edges are those of the whole thin slab at its k-points, surface states and underside included, so they aren't the material's own. Those points omit Γ, so they can overstate even the slab's gap, and serve only to compare states. Where a molecule has no bound empty level, its LUMO is a state of its box. The dipole is the whole cell's, and is positive where its positive end is on top.", "in_order": [{"state": "the surface before the step", "is": "a minimum", "lengths_Å": {"Ge110–Ge4": 2.63}, "bonded_neighbours_Å": {"Ge3": "Ge14 2.48, Ge17 2.48, Ge15 2.48", "Ge4": "Ge16 2.49, Ge13 2.50, Ge18 2.50, Ge110 2.63", "Ge110": "Ge16 2.59, Ge2 2.62, Ge4 2.63, Ge6 2.63"}, "loewdin_charges_e": {"Ge3": -0.09, "Ge4": 0.03, "Ge110": 0.11, "mean of all atoms": 0.03}, "gap_eV": {"r²SCAN+rVV10": 0.6, "HSE06-D3(BJ)": 0.87}, "band_edges_from_the_vacuum_eV": {"r²SCAN+rVV10": {"highest_filled": -4.81, "lowest_empty": -4.21}, "HSE06-D3(BJ)": {"highest_filled": -4.88, "lowest_empty": -4.01}}, "dipole_e_Å": -0.26}, {"state": "the arriving gas", "is": "a molecule of GaC₃H₉", "lengths_Å": {"Ga112–C113": 1.96}, "stiff_vibrations_per_cm": [1447, 1454, 3019, 3089, 3118], "bonded_neighbours_Å": {"Ga112": "C117 1.96, C113 1.96, C121 1.96", "C113": "H115 1.09, H116 1.09, H114 1.09, Ga112 1.96"}, "loewdin_charges_e": {"Ga112": 0.96, "C113": -0.8, "mean of all atoms": 0.03}, "homo_lumo_gap_eV": {"r²SCAN+rVV10": 5.45, "HSE06-D3(BJ)": 6.18}}, {"state": "the path's start", "is": "a minimum", "energy_eV": -0.85, "lengths_Å": {"Ga112–Ge3": 2.64, "C113–Ge110": 3.45, "Ga112–C113": 1.99, "Ge110–Ge4": 2.64}, "stiff_vibrations_per_cm": [1447, 1450, 3010, 3083, 3094], "bonded_neighbours_Å": {"Ge3": "Ge14 2.46, Ge15 2.46, Ge17 2.46, Ga112 2.64", "Ge4": "Ge16 2.50, Ge13 2.50, Ge18 2.50, Ge110 2.64", "Ge110": "Ge16 2.61, Ge2 2.62, Ge6 2.62, Ge4 2.64", "Ga112": "C117 1.99, C121 1.99, C113 1.99, Ge3 2.64", "C113": "H116 1.09, H114 1.09, H115 1.09, Ga112 1.99"}, "loewdin_charges_e": {"Ge3": -0.02, "Ge4": 0.03, "Ge110": 0.15, "Ga112": 0.68, "C113": -0.76, "mean of all atoms": 0.03}, "gap_eV": {"r²SCAN+rVV10": 0.6, "HSE06-D3(BJ)": 0.88}, "dipole_e_Å": -0.5}, {"state": "the saddle", "is": "a saddle", "energy_eV": -0.51, "lengths_Å": {"Ga112–Ge3": 2.56, "C113–Ge110": 2.42, "Ga112–C113": 2.21, "Ge110–Ge4": 3.01}, "angles_deg": {"C113–Ga112–Ge3": 95, "Ga112–C113–Ge110": 141, "Ge4–Ge110–C113": 177}, "imaginary_wavenumber_per_cm": 350, "stiff_vibrations_per_cm": [1346, 1395, 3077, 3239, 3259], "bonded_neighbours_Å": {"Ge3": "Ge15 2.44, Ge17 2.45, Ge14 2.45, Ga112 2.56", "Ge4": "Ge16 2.46, Ge13 2.50, Ge18 2.50, Ge110 3.01", "Ge110": "C113 2.42, Ge6 2.59, Ge2 2.59, Ge16 2.83, Ge4 3.01", "Ga112": "C117 1.97, C121 1.97, C113 2.21, Ge3 2.56", "C113": "H114 1.08, H116 1.08, H115 1.08, Ga112 2.21, Ge110 2.42"}, "loewdin_charges_e": {"Ge3": -0.06, "Ge4": 0.04, "Ge110": 0.2, "Ga112": 0.66, "C113": -0.71, "mean of all atoms": 0.03}, "gap_eV": {"r²SCAN+rVV10": 0.55, "HSE06-D3(BJ)": 0.82}, "dipole_e_Å": -0.15}, {"state": "the path's end", "is": "a minimum", "energy_eV": -1.46, "lengths_Å": {"Ga112–Ge3": 2.44, "C113–Ge110": 1.98, "Ga112–C113": 4.12, "Ge110–Ge4": 2.61}, "stiff_vibrations_per_cm": [1439, 1441, 3031, 3127, 3135], "bonded_neighbours_Å": {"Ge3": "Ge17 2.43, Ge14 2.43, Ge15 2.44, Ga112 2.44", "Ge4": "Ge16 2.47, Ge13 2.52, Ge18 2.53, Ge110 2.61", "Ge110": "C113 1.98, Ge2 2.60, Ge6 2.60, Ge4 2.61, Ge16 2.90", "Ga112": "C121 1.96, C117 1.96, Ge3 2.44", "C113": "H114 1.09, H115 1.09, H116 1.09, Ge110 1.98"}, "loewdin_charges_e": {"Ge3": -0.08, "Ge4": -0.01, "Ge110": 0.32, "Ga112": 0.69, "C113": -0.68, "mean of all atoms": 0.03}, "gap_eV": {"r²SCAN+rVV10": 0.51, "HSE06-D3(BJ)": 0.78}, "dipole_e_Å": 0.16}]}, "structures": {"about": "Positions in Å of the reacting groups and the atoms that hold them, with the vacuum along +z. The slab is periodic in its plane, so two bonded atoms may be printed a cell apart. The minima and saddles are r²SCAN+rVV10's.", "the path's start": "Ge2 9.30 0.10 18.04; Ge3 5.77 2.00 18.61; Ge4 12.60 2.00 18.02; Ge6 9.30 3.91 18.04; Ge13 13.77 -0.14 17.50; Ge14 6.86 0.11 17.50; Ge15 3.58 2.01 17.50; Ge16 10.39 2.01 16.86; Ge17 6.86 3.90 17.50; Ge18 13.77 4.15 17.50; Ge110 10.40 2.00 19.47; Ga112 5.77 2.00 21.26; C113 7.72 2.00 21.65; H114 8.21 2.89 21.25; H115 7.87 2.00 22.73; H116 8.21 1.11 21.24; C117 4.81 3.69 21.66; H118 3.79 3.67 21.27; H119 4.74 3.82 22.75; H120 5.33 4.56 21.26; C121 4.80 0.32 21.66; H122 4.74 0.19 22.75; H123 3.78 0.34 21.27; H124 5.33 -0.55 21.26", "the saddle": "Ge2 9.31 0.14 18.06; Ge3 5.77 2.01 18.50; Ge4 12.58 2.00 18.03; Ge6 9.30 3.87 18.07; Ge13 13.77 -0.13 17.52; Ge14 6.89 0.08 17.46; Ge15 3.55 2.01 17.49; Ge16 10.40 2.01 16.89; Ge17 6.88 3.93 17.46; Ge18 13.77 4.14 17.52; Ge110 10.07 2.01 19.69; Ga112 5.92 2.01 21.05; C113 8.12 2.01 21.14; H114 8.10 2.99 20.67; H115 8.44 1.94 22.17; H116 8.07 1.10 20.56; C117 5.28 3.73 21.76; H118 4.20 3.83 21.60; H119 5.47 3.79 22.83; H120 5.78 4.58 21.27; C121 5.30 0.27 21.75; H122 5.48 0.21 22.83; H123 4.22 0.17 21.59; H124 5.80 -0.57 21.27", "the path's end": "Ge2 9.37 0.20 18.12; Ge3 5.79 2.01 18.30; Ge4 12.45 2.00 18.12; Ge6 9.36 3.81 18.11; Ge13 13.71 -0.10 17.54; Ge14 6.95 0.04 17.45; Ge15 3.49 2.01 17.48; Ge16 10.38 2.01 16.79; Ge17 6.94 3.97 17.44; Ge18 13.72 4.11 17.54; Ge110 10.37 2.01 19.69; Ga112 6.32 2.02 20.68; C113 10.32 2.00 21.66; H114 10.68 2.97 22.03; H115 10.97 1.20 22.03; H116 9.30 1.83 22.01; C117 6.69 3.76 21.52; H118 5.74 4.28 21.69; H119 7.20 3.64 22.47; H120 7.28 4.39 20.86; C121 6.47 0.30 21.60; H122 6.88 0.41 22.61; H123 5.48 -0.16 21.67; H124 7.10 -0.38 21.03"}, "run_times": ["relaxations with the learned potential PET-MAD and D3(BJ) (111 atoms): 57 s on 8 vCPUs (AMD EPYC).", "search for the step's paths with the learned potential PET-MAD and D3(BJ) (124 atoms): 1,852 s on 16 vCPUs (AMD EPYC).", "r²SCAN+rVV10 relaxation in our DFT code, with the learned potential PET-MAD choosing the steps, 6 runs (111 to 124 atoms): 97 to 450 s each on 16 vCPUs (AMD EPYC, AMD EPYC 9755, Intel Xeon).", "r²SCAN+rVV10 single point in our DFT code, with a search for lower electronic states, 9 runs (111 to 124 atoms): 331 to 1,524 s each on 16 vCPUs (AMD EPYC, AMD EPYC 9755, Intel Xeon, Intel Xeon 6975P-C, Intel Xeon Platinum 8259CL).", "r²SCAN+rVV10 relaxation of a molecule in our DFT code, with the learned potential PET-MAD choosing the steps (13 atoms): 19 s on 8 vCPUs (AMD EPYC).", "r²SCAN+rVV10 single point of a molecule in our DFT code, with a search for lower electronic states (13 atoms): 30 s on 8 vCPUs (AMD EPYC).", "r²SCAN+rVV10 search for saddles and their ends in our DFT code, with the learned potential PET-MAD choosing the steps (124 atoms): 5,835 s on 16 vCPUs (Intel Xeon).", "rev-vdW-DF2 single point in our DFT code, with a search for lower electronic states, 2 runs (111 to 124 atoms): 730 to 1,041 s each on 16 vCPUs (AMD EPYC 9755, Intel Xeon).", "RPBE single point in our DFT code, with a search for lower electronic states, 2 runs (111 to 124 atoms): 260 to 736 s each on 16 vCPUs (AMD EPYC, AMD EPYC 9755).", "HSE06-D3(BJ) single point in our DFT code, with a search for lower electronic states (124 atoms): 41 s on one H100.", "rev-vdW-DF2 single point of a molecule in our DFT code, with a search for lower electronic states (13 atoms): 15 s on 8 vCPUs (AMD EPYC).", "RPBE single point of a molecule in our DFT code, with a search for lower electronic states (13 atoms): 14 s on 8 vCPUs (AMD EPYC).", "HSE06-D3(BJ) single point of a molecule in our DFT code, with a search for lower electronic states (13 atoms): 25 s on 8 vCPUs (AMD EPYC).", "HSE06-D3(BJ) single point in our DFT code, with a search for lower electronic states (111 atoms): 1,882 s on 32 vCPUs (Intel Xeon).", "rev-vdW-DF2 single points on 3 structures in our DFT code, with a search for lower electronic states (124 atoms): 2,081 s on 16 vCPUs (Intel Xeon).", "RPBE single points on 3 structures in our DFT code, with a search for lower electronic states (124 atoms): 1,328 s on 16 vCPUs (Intel Xeon).", "HSE06-D3(BJ) single points on 3 structures in our DFT code, with a search for lower electronic states (124 atoms): 171 s on one H100.", "r²SCAN+rVV10 force constants by finite differences in our DFT code, 4 runs (111 to 124 atoms): 2,016 to 5,294 s each on 16 vCPUs (AMD EPYC, Intel Xeon).", "r²SCAN+rVV10 force constants by finite differences in our DFT code (13 atoms): 222 s on 8 vCPUs (AMD EPYC).", "search for the lowest product with the learned potential PET-MAD and D3(BJ) (124 atoms): 369 s on 16 vCPUs (AMD EPYC)."]}